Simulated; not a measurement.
{"formula": "HgZn2Se3", "space_group": "Cc", "property": "point defect", "of": {"defect": "La on Hg's site"}, "method": {"name": "r²SCAN+rVV10 supercell at one k-point, searched from several starting structures in PBEsol, corrected for its size, and set against HSE06's band edges", "program": "VASP 6.6.1, with our DFT code for the band edges and the permittivity, and pydefect 0.10.1 for the correction", "known_error": "Twenty donors' levels were 0.15 eV from measured ones on average, but the seven deeper than 0.1 eV were 0.4 off and the worst 1.4; formation energies were 0.5 eV off for Schottky and Frenkel pairs, nearly all in halides, and a like calculation of neutral oxygen vacancies was 0.8 eV off."}, "notes": ["Charges from +1 to −1 were calculated, in a supercell of 48 atoms whose images lie 10.8 Å apart. There, at one mean-value k-point, away from Γ, VASP relaxed twelve defect structures with PBEsol, and then, with r²SCAN+rVV10, the best at each charge that the defect held. A relaxation stops, often at its first step in the second functional, once it is predicted to gain under 4 meV more in the first or 8 meV in the second, and that gain is counted. One that runs out of steps may have up to 50 meV left. The size correction (after Kumagai and Oba) uses a static permittivity of 12.6 to 13.4 by axis.", "Only the nearest neighbours are listed, so longer bonds may be left out.", "The remaining notes are on the crystal's structure and ground state.", "Without spin–orbit coupling, a narrow gap in r²SCAN+rVV10 of a compound of Sb, Te, Hg or Tl can be too wide as well as too narrow.", "With spin–orbit coupling a gap in r²SCAN+rVV10 is usually too narrow, so it needn't be nearer the real one than the gap without."], "structure": {"cell": {"a": 7.094, "b": 12.335, "c": 7.073, "beta": 109.09}, "sites": [["Hg", "4a", 0, 0.0873, 0], ["Zn", "4a", 0.0025, 0.417, 0.0037], ["Zn", "4a", 0.0034, 0.2545, 0.5056], ["Se", "4a", 0.1055, 0.4184, 0.3698], ["Se", "4a", 0.1379, 0.2629, 0.8726], ["Se", "4a", 0.1405, 0.0947, 0.3961]], "relaxed_in": "r²SCAN+rVV10", "starting_structure": "a calculated one from the Alexandria database"}, "values": {"host_band_gap_eV": 1.44, "stable_charges": [1, 0], "transition_levels": [{"charges": "+1/0", "above_valence_band_eV": 1.43, "below_conduction_band_eV": 0.01, "kind": "shallow donor"}], "formation_energy_with_fermi_level_at_valence_band_top_eV": {"+1": 0.91, "0": 2.33, "-1": 4.55}, "formation_energy_with_fermi_level_in_mid_gap_eV": 1.62, "growth_for_these_energies": {"favours_the_defect": "most", "chemical_potentials_from_elements_at_0_K_eV": {"La": -5.13, "Hg": 0.0}, "in_equilibrium_with": ["the phases into which the crystal would decompose, in its place", "elemental Hg", "solid HgSe from the Materials Project", "solid La₁₀Se₁₉ from the Materials Project"]}}, "ground_state": {"method": "r²SCAN+rVV10", "program": "our DFT code", "energy_above_hull_meV_per_atom": 15, "magnetic_order": "none"}, "notes_on_the_results": {"notes": ["Aligned by the mean electrostatic potential, HSE06's valence-band top lies 0.29 eV below r²SCAN+rVV10's, and its conduction-band bottom 0.28 eV above r²SCAN+rVV10's, whose gap is 0.87 eV with the supercell's settings. These values leave out spin–orbit coupling, which narrows the ground state's gap by 0.11 eV. Unless it is said below, a deep level stays put while those edges move, so its depth changes by that edge's shift.", "The level (+1/0) is shallow: no deeper state of its electron was found by a search that began in PBEsol, and a hydrogen-like model with a calculated band mass of 0.099 free-electron masses binds it by under 0.01 eV. No negative state was found to be stable in the gap (though the crossing (+1/−1) lies only 0.38 eV inside the conduction band).", "At a charge of +1, it has 4 Se at 2.83 to 3.00 Å, where Hg had 4 Se at 2.65 Å, and lies 0.7 Å off the site.", "At a charge of −1 it or the atoms near it can rearrange, but the best such structure that was found misses being stable by 0.77 eV where it comes nearest: it has 6 Se at 2.86 to 3.38 Å, 1 Hg at 2.97 Å and 2 Zn at 3.27 to 3.31 Å, where Hg had 4 Se at 2.65 Å (of which 1 Se is now 4.57 Å away), and lies 2.1 Å off the site, and one Hg atom has moved 0.9 Å off its site.", "These energies put the crystal 15 meV per atom above its competing phases of other formulas, which is within the functional's error, so it is taken as level with them, which narrows the chemical potentials' range or fixes them.", "Where La has a partly filled d or f shell, its levels are less sure, since r²SCAN misplaces such a shell. At a charge of −1 the extra electrons spread widely from each of the search's usual starting structures that settled in PBEsol, whose conduction band lies too low. So four distorted starting structures were relaxed again at a k-point where that band lies 0.49 eV higher. The lowest structure that kept those electrons localised was relaxed in r²SCAN+rVV10 at the usual k-point, and kept them there too."]}, "run_times": {"this_property": ["Our DFT code, r²SCAN single point, 2 runs (12 atoms): 14 s (36 k-points) and 34 s (135 k-points) on 4 vCPUs (AMD EPYC).", "Our DFT code, r²SCAN single point with band energies (12 atoms, 100 k-points, bands at 150 k-points): 22 s on 16 vCPUs (AMD EPYC).", "Our DFT code, r²SCAN single point with band energies, 2 runs (12 atoms): 22 s (4×4×4 k-mesh, bands at 4 k-points) and 26 s (100 k-points, bands at 5 k-points) on 4 vCPUs (AMD EPYC).", "Our DFT code, HSE06 single point (12 atoms, 4×4×4 k-mesh): 2.6 min on 16 vCPUs (AMD EPYC).", "Our DFT code, r²SCAN DFPT Γ-point phonons, permittivity and Born charges with their ground state (12 atoms, 100 k-points, further k-points of its own for the field's response): 3.1 min on 16 vCPUs (AMD EPYC).", "pydefect, finite-size charge corrections, 13 runs: 2 to 4 s each on 4 vCPUs, summing to 29 s.", "Its runs, timed or not, include those on the perfect crystal, and any on an element, but not those behind its hull of competing phases."]}}